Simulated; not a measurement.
{"material": "amorphous SiO₂/largely crystalline HfO₂ with an oxide layer of 75% Be and 25% Ge", "family": "dipole layers between amorphous silica and largely crystalline hafnia", "design": {"dopant": "Be", "codopant": "Ge", "share": 25}, "added_cations_1e14_per_cm2": {"Be": 5.44, "Ge": 1.81}, "method": "Learned potentials made this structure. NEP89 quenched the two films, and PET-MAD relaxed them, and then, with every mass set to 25 u, melted the middle of the stack at 5000 K, held it at 3200 K for 4.5 ps, cooled it to 1400 K in 9 ps and then to 100 K, and relaxed it. r²SCAN at 500 eV (PAW, Γ point, dipole correction) then relaxed it for up to 12 steps, towards 0.12 eV/Å. Atoms tagged 0 stayed where the potentials put them, and those tagged 2 moved as one body. The undoped stacks' and crystalline oxides' values were calculated beforehand in the DFT code, with the same PAW files. A threshold shift is the vacuum step of a blank, which is the same stack with a layer of HfO₂, less this stack's.", "check_against_measurements": "This method missed its check: for six elements, differences between mean shifts were 0.32 V off, where 0.25 was allowed and predicting no change gives 0.44. That supports a large change's direction, and not its size. The other quantities are unchecked. No measured shift was compared for Be. No measured shift was compared for Ge.", "limits": "There is no silicon channel, gate metal or fixed charge, and the layer was put at the interface by hand. The potentials have no explicit long-range electrostatics. PET-MAD's energies favour large dipoles more than r²SCAN's do, so it probably exaggerates differences between layers. The slab's free faces can set its gap. The melt's height is fixed by an assumed volume for each oxide, which the added thickness mostly repeats.", "note": "This is one small glass. Its step scatters from glass to glass by 0.6 to 1.2 V, depending on the layer, so only the mean of many is a prediction. A state's shares are as the DFT code divides it among the atoms, and another division would give other shares.", "zero_of_the_shifts": "The blank only adds HfO₂ to HfO₂, which should shift nothing, yet its vacuum step lies 0.26 ± 0.05 V from that of the stack with no layer, for an unknown cause. So the zero of these shifts is unsure by about that much, and those from the blank were mostly more negative than the measured ones.", "threshold_shift_of_all_cells_V": {"mean": 0.095, "standard_error": 0.079, "cells": 124, "mean_from_the_stack_with_no_layer": 0.355}, "r2SCAN": {"vacuum_step_hafnia_less_silica_eV": -1.163, "slab_gap_eV": 3.8, "highest_filled_state_shares": {"O": 0.96, "Si": 0.0, "Hf": 0.04, "Ge": 0.0, "Be": 0.0}, "lowest_empty_state_shares": {"O": 0.55, "Si": 0.03, "Hf": 0.12, "Ge": 0.28, "Be": 0.03}, "threshold_shift_V": 0.197, "largest_force_left_eV_per_angstrom": 0.035, "dopants": {"Be": {"effective_coordination_number": 3.08, "oxygen_bond_angstrom": 1.563, "share_of_its_oxygens_on_Si": 0.58, "share_of_its_oxygens_on_Hf": 0.47}, "Ge": {"effective_coordination_number": 3.9, "oxygen_bond_angstrom": 1.748, "share_of_its_oxygens_on_Si": 0.29, "share_of_its_oxygens_on_Hf": 0.43}}, "Si_O_Si_bridges": 39, "oxygens_on_one_Si": 18, "O_O_bonds": 0}, "HSE06_on_that_structure": {"vacuum_step_hafnia_less_silica_eV": -1.258, "slab_gap_eV": 4.978}, "structure_from_the_learned_potentials": {"cell_angstrom": [10.5, 10.5, 28.0], "elements": "O Si Si Si O O O Si O O O O O O O Si O O Si Si O O Si O O Si O O Si O Si O Si O Si O O O Si O O O O O Si Si O O O Si O O O O Si O O Si O O O O O Si O Si O Si Si Si O O O O Hf O O O Hf Hf O Hf O Hf Hf O O Hf O O O O Hf O O O O Hf Hf O O O Hf O O Hf O O O O Hf O Hf Hf O O Hf Hf Hf O O O O O O O O O Hf O O Hf Hf Hf Hf O O O O Hf O O O O O O O Ge Be Be O Be O Be O O Ge O Be Be O O", "tags": "000101011001010100111011011100010111100000010000100101010111101011000101121212111112222212121112122222221121222112121211212212111121221211222111111111111111111111", "positions_angstrom": [[7.743, 0.365, 5.623], [9.655, 6.299, 8.242], [7.18, 1.645, 6.498], [0.582, 7.45, 12.281], [1.966, 5.513, 5.825], [2.322, 3.522, 9.685], [10.245, 7.582, 7.457], [1.847, 9.193, 10.382], [1.585, 2.025, 11.229], [6.762, 8.245, 5.429], [7.498, 1.3, 8.076], [10.008, 3.005, 9.719], [8.402, 5.485, 7.591], [5.525, 8.691, 11.31], [0.429, 5.288, 8.164], [8.901, 3.325, 10.926], [3.124, 0.401, 6.85], [3.268, 7.054, 7.588], [10.224, 2.34, 13.516], [4.492, 6.629, 14.126], [7.396, 9.672, 12.877], [9.973, 4.476, 5.872], [8.621, 6.408, 11.118], [7.384, 2.904, 10.759], [5.882, 6.712, 7.416], [0.613, 5.22, 14.046], [7.062, 6.577, 11.206], [7.411, 9.971, 10.121], [1.796, 0.036, 7.72], [5.55, 1.588, 6.299], [4.544, 6.226, 8.174], [1.341, 7.723, 10.853], [3.195, 3.532, 8.266], [9.198, 6.804, 9.659], [8.939, 6.634, 15.567], [9.082, 4.858, 11.375], [10.103, 6.579, 16.762], [1.057, 1.199, 8.614], [6.973, 10.341, 8.625], [4.412, 6.795, 5.289], [4.245, 4.676, 7.792], [9.366, 8.758, 5.437], [4.045, 2.17, 8.375], [3.598, 2.328, 14.548], [7.913, 9.271, 6.018], [8.308, 4.665, 6.194], [7.144, 5.593, 5.39], [2.264, 9.379, 8.765], [9.041, 2.215, 14.584], [2.872, 6.86, 6.01], [5.365, 10.351, 8.267], [4.754, 6.528, 9.721], [7.734, 9.245, 7.666], [0.695, 10.196, 10.876], [6.051, 6.814, 5.804], [3.543, 7.442, 15.241], [7.751, 3.126, 6.168], [6.588, 9.992, 11.521], [0.891, 8.503, 13.523], [0.66, 3.603, 13.818], [4.692, 9.429, 13.719], [1.903, 3.441, 7.254], [1.088, 5.951, 12.686], [0.908, 4.65, 6.731], [4.489, 5.015, 14.198], [4.206, 8.734, 12.323], [0.64, 10.018, 6.748], [0.274, 8.526, 6.257], [4.538, 0.976, 7.417], [0.979, 2.373, 9.71], [1.712, 7.989, 5.619], [6.272, 2.805, 13.399], [0.58, 0.92, 13.432], [2.046, 5.653, 20.889], [0.368, 1.954, 17.96], [10.019, 2.158, 20.683], [0.691, 8.864, 16.661], [2.047, 9.153, 20.892], [4.396, 2.341, 18.714], [4.092, 6.062, 18.723], [7.148, 3.016, 16.202], [10.239, 5.598, 18.573], [2.796, 9.997, 15.314], [3.512, 9.152, 22.29], [6.177, 0.409, 21.188], [7.292, 2.16, 20.89], [4.764, 5.658, 20.706], [6.177, 7.407, 21.188], [7.612, 5.934, 16.069], [4.807, 0.406, 22.662], [3.903, 7.169, 12.676], [7.623, 3.909, 22.706], [10.116, 9.199, 18.44], [6.09, 3.507, 18.96], [7.103, 0.543, 15.384], [7.289, 9.159, 20.893], [5.034, 5.405, 17.214], [3.512, 2.152, 22.29], [8.769, 2.157, 22.27], [10.061, 7.408, 22.637], [7.621, 0.41, 22.705], [10.018, 5.656, 20.683], [3.511, 5.652, 22.288], [4.764, 9.158, 20.707], [0.432, 7.453, 19.074], [6.811, 8.979, 14.65], [2.364, 7.402, 22.706], [2.419, 2.708, 17.458], [2.364, 3.902, 22.706], [4.808, 7.404, 22.663], [0.932, 0.402, 21.171], [8.394, 9.841, 17.782], [3.212, 1.314, 16.214], [0.932, 3.902, 21.168], [3.486, 0.359, 18.179], [2.364, 0.402, 22.711], [6.856, 4.634, 17.339], [8.769, 5.656, 22.27], [1.881, 7.088, 16.521], [3.468, 4.079, 19.177], [10.063, 3.904, 22.639], [5.287, 9.26, 16.332], [10.06, 0.407, 22.638], [4.808, 3.906, 22.664], [3.261, 7.846, 17.965], [4.765, 2.159, 20.707], [5.058, 1.864, 16.88], [4.069, 3.339, 11.893], [4.741, 9.234, 18.321], [5.98, 7.219, 14.3], [2.047, 2.151, 20.892], [7.27, 1.018, 17.456], [0.932, 7.403, 21.168], [8.768, 9.157, 22.27], [0.882, 9.931, 14.938], [7.291, 5.658, 20.891], [1.616, 5.623, 15.216], [2.038, 5.622, 17.858], [7.622, 7.407, 22.705], [6.177, 3.908, 21.189], [10.017, 9.157, 20.683], [0.898, 1.114, 16.186], [0.656, 0.3, 18.985], [5.793, 0.869, 11.61], [9.472, 7.386, 12.103], [8.948, 1.995, 17.804], [0.706, 3.81, 18.924], [7.309, 2.168, 14.707], [2.824, 3.001, 11.167], [5.786, 7.099, 10.656], [8.595, 8.182, 15.163], [2.226, 4.084, 18.247], [9.603, 5.713, 14.394], [4.078, 9.026, 15.192], [6.041, 0.43, 18.972], [8.441, 5.034, 18.459], [4.491, 3.403, 13.563], [5.625, 7.468, 19.071], [6.381, 2.246, 11.668], [0.939, 0.743, 11.885], [9.516, 2.359, 12.086], [3.108, 9.496, 11.423]]}, "structure_after_r2SCAN": {"cell_angstrom": [10.5, 10.5, 28.0], "elements": "O Si Si Si O O O Si O O O O O O O Si O O Si Si O O Si O O Si O O Si O Si O Si O Si O O O Si O O O O O Si Si O O O Si O O O O Si O O Si O O O O O Si O Si O Si Si Si O O O O Hf O O O Hf Hf O Hf O Hf Hf O O Hf O O O O Hf O O O O Hf Hf O O O Hf O O Hf O O O O Hf O Hf Hf O O Hf Hf Hf O O O O O O O O O Hf O O Hf Hf Hf Hf O O O O Hf O O O O O O O Ge Be Be O Be O Be O O Ge O Be Be O O", "tags": "000101011001010100111011011100010111100000010000100101010111101011000101121212111112222212121112122222221121222112121211212212111121221211222111111111111111111111", "positions_angstrom": [[7.743, 0.365, 5.623], [9.655, 6.299, 8.242], [7.18, 1.645, 6.498], [0.567, 7.299, 12.196], [1.966, 5.513, 5.825], [2.295, 3.481, 9.682], [10.245, 7.582, 7.457], [1.794, 9.131, 10.353], [1.5, 1.966, 11.21], [6.762, 8.245, 5.429], [7.498, 1.3, 8.076], [9.94, 2.963, 9.683], [8.402, 5.485, 7.591], [5.455, 8.622, 11.272], [0.429, 5.288, 8.164], [8.788, 3.239, 10.868], [3.124, 0.401, 6.85], [3.268, 7.054, 7.588], [10.083, 2.186, 13.433], [4.352, 6.482, 14.055], [7.325, 9.518, 12.859], [9.973, 4.476, 5.872], [8.572, 6.33, 11.094], [7.258, 2.852, 10.694], [5.882, 6.712, 7.416], [0.536, 5.038, 13.894], [7.022, 6.538, 11.205], [7.385, 9.931, 10.118], [1.796, 0.036, 7.72], [5.55, 1.588, 6.299], [4.544, 6.226, 8.174], [1.316, 7.635, 10.778], [3.195, 3.532, 8.266], [9.166, 6.771, 9.653], [8.799, 6.351, 15.409], [8.994, 4.766, 11.321], [9.951, 6.284, 16.616], [1.057, 1.199, 8.614], [6.973, 10.341, 8.625], [4.412, 6.795, 5.289], [4.245, 4.676, 7.792], [9.366, 8.758, 5.437], [4.045, 2.17, 8.375], [3.467, 2.155, 14.465], [7.913, 9.271, 6.018], [8.308, 4.665, 6.194], [7.144, 5.593, 5.39], [2.264, 9.379, 8.765], [8.914, 2.136, 14.525], [2.872, 6.86, 6.01], [5.365, 10.351, 8.267], [4.729, 6.489, 9.723], [7.734, 9.245, 7.666], [0.615, 10.103, 10.821], [6.051, 6.814, 5.804], [3.392, 7.282, 15.158], [7.751, 3.126, 6.168], [6.542, 9.901, 11.508], [0.877, 8.311, 13.461], [0.572, 3.421, 13.686], [4.605, 9.293, 13.695], [1.903, 3.441, 7.254], [1.049, 5.774, 12.545], [0.908, 4.65, 6.731], [4.312, 4.868, 14.108], [4.13, 8.637, 12.281], [0.64, 10.018, 6.748], [0.274, 8.526, 6.257], [4.538, 0.976, 7.417], [0.928, 2.368, 9.695], [1.712, 7.989, 5.619], [6.171, 2.687, 13.368], [0.421, 0.761, 13.353], [1.806, 5.419, 20.793], [0.168, 1.732, 17.863], [9.779, 1.924, 20.586], [0.484, 8.64, 16.547], [1.807, 8.919, 20.796], [4.178, 2.123, 18.628], [3.865, 5.838, 18.623], [6.944, 2.8, 16.166], [10.027, 5.381, 18.468], [2.637, 9.81, 15.233], [3.273, 8.918, 22.193], [5.937, 0.175, 21.091], [7.052, 1.926, 20.794], [4.525, 5.424, 20.609], [5.937, 7.173, 21.092], [7.496, 5.552, 15.835], [4.568, 0.172, 22.566], [3.825, 7.064, 12.592], [7.383, 3.675, 22.61], [9.895, 8.978, 18.327], [5.895, 3.258, 18.838], [7.003, 0.364, 15.311], [7.05, 8.924, 20.796], [4.848, 5.226, 17.121], [3.273, 1.918, 22.193], [8.53, 1.923, 22.174], [9.822, 7.173, 22.541], [7.381, 0.176, 22.609], [9.778, 5.422, 20.586], [3.272, 5.418, 22.191], [4.524, 8.924, 20.61], [0.2, 7.226, 18.961], [6.68, 8.8, 14.613], [2.125, 7.168, 22.61], [2.234, 2.494, 17.358], [2.125, 3.668, 22.609], [4.568, 7.17, 22.566], [0.693, 0.168, 21.074], [8.179, 9.637, 17.678], [3.047, 1.116, 16.121], [0.693, 3.668, 21.071], [3.272, 0.148, 18.088], [2.124, 0.168, 22.614], [6.662, 4.456, 17.249], [8.53, 5.422, 22.174], [1.695, 6.878, 16.414], [3.251, 3.86, 19.088], [9.823, 3.67, 22.542], [5.132, 9.076, 16.281], [9.82, 0.173, 22.542], [4.568, 3.672, 22.568], [3.049, 7.641, 17.871], [4.526, 1.925, 20.61], [4.882, 1.619, 16.798], [4.057, 3.153, 11.827], [4.528, 9.014, 18.249], [5.844, 7.044, 14.266], [1.807, 1.917, 20.796], [7.055, 0.842, 17.396], [0.692, 7.169, 21.072], [8.528, 8.922, 22.174], [0.725, 9.74, 14.854], [7.052, 5.424, 20.794], [1.514, 5.429, 15.086], [1.854, 5.396, 17.741], [7.383, 7.173, 22.608], [5.937, 3.674, 21.092], [9.778, 8.923, 20.586], [0.687, 0.902, 16.093], [0.429, 0.069, 18.882], [5.748, 0.772, 11.607], [9.455, 7.275, 12.073], [8.756, 1.807, 17.723], [0.496, 3.591, 18.815], [7.191, 2.004, 14.659], [2.772, 2.903, 11.138], [5.744, 7.057, 10.668], [8.426, 7.911, 15.092], [2.015, 3.863, 18.152], [9.52, 5.525, 14.205], [3.936, 8.853, 15.137], [5.827, 0.197, 18.898], [8.189, 4.978, 18.378], [4.39, 3.242, 13.52], [5.408, 7.239, 18.982], [6.257, 2.184, 11.612], [0.84, 0.656, 11.824], [9.366, 2.219, 12.005], [3.032, 9.432, 11.415]]}, "run_times": ["melt and quench of 2 cells with the learned potential PET-MAD, 64 runs (162 atoms): 2,275 to 5,627 s each on 4 vCPUs (AMD EPYC, Intel Xeon).", "r²SCAN relaxation, 128 runs (162 atoms): 109 to 960 s each on 16 vCPUs (AMD EPYC, Intel Xeon).", "HSE06 single point, 4 runs (162 atoms): 334 to 816 s each on 16 vCPUs (AMD EPYC, Intel Xeon)."]}